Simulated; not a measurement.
{"formula": "U3O8", "space_group": "Cmcm", "property": "Bader charges", "method": {"name": "r²SCAN+U (U = 1 eV on uranium), with Bader's analysis of the density", "program": "our DFT code", "known_error": "In our tests on over 100 crystals, our DFT code's and VASP's mean charges of an element differed by 0.01 e in the median, and by about 0.3 e at most, in perchlorates, where our DFT code's match a calculation with all the electrons."}, "notes": ["Sites are numbered by element in the order of the structure's list, and are given only where an element's atoms differ by 0.05 e or more.", "A Bader charge is not an oxidation state: in a salt it's usually smaller, and in an alloy it also counts how the atoms share the space.", "Our own script averages the atoms' charges, and gives any maximum of the density on a bond between two like atoms of a non-metal or metalloid to those atoms.", "The values leave out spin–orbit coupling.", "The remaining notes are on the crystal's structure and ground state.", "The ground state's moments on uranium are the spins alone, without the orbital moments that spin–orbit coupling brings. The real moments on uranium, and their order, may be quite different, or they may vanish.", "In our tests on UO₂, CeO₂ and CeF₃, the gap in r²SCAN+U was about 1 to 3 eV too narrow (against the measured gaps in Chen and Kaltsoyannis, J. Phys. Chem. C 126, 11426, 2022; Lukens et al., Chemical Science, 2023; and Itoh et al., Journal of Luminescence, 2009).", "With spin–orbit coupling a gap in r²SCAN+U is usually too narrow, so it needn't be nearer the real one than the gap without.", "r²SCAN+U can choose the wrong magnetic order, or give one to a crystal that really has none."], "caution": "The crystal's structure or ground state is in some doubt; see the notes after the results.", "values": {"mean_charges_e": {"U": 2.98, "O": -1.12}, "charges_of_unlike_sites_e": {"U1": 2.93, "U2": 2.9, "U3": 3.11, "O1": -1.11, "O2": -1.1, "O3": -1.04, "O4": -1.17, "O5": -1.16}, "mean_basin_volumes_Å3": {"U": 15.1, "O": 15.6}}, "structure": {"cell": {"a": 7.084, "b": 11.513, "c": 8.336}, "sites": [["U", "4c", 0, 0.0113, 0.25], ["U", "4c", 0, 0.3332, 0.25], ["U", "4c", 0, 0.6509, 0.25], ["O", "4a", 0, 0, 0], ["O", "4c", 0, 0.8308, 0.25], ["O", "8f", 0, 0.3486, 0.5216], ["O", "8g", 0.1818, 0.1896, 0.25], ["O", "8g", 0.1826, 0.4779, 0.25]], "relaxed_in": "r²SCAN+U (U = 1 eV on uranium)", "starting_structure": "a measured one from the Crystallography Open Database"}, "ground_state": {"method": "r²SCAN+U", "program": "our DFT code", "energy_above_hull_meV_per_atom": 0, "magnetic_order": "antiferromagnetic"}, "notes_on_the_results": {"notes": ["The remaining notes are on the crystal's structure and ground state.", "The ground state's band edges weren't searched for again with spin–orbit coupling, so its gap with that may be too wide."]}, "run_times": {"this_property": ["Our DFT code, r²SCAN+U single point with Bader charges (44 atoms, 64 k-points, spin-polarised): 2.2 min on 16 vCPUs (AMD EPYC)."]}}